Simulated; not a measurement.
{"formula": "V6Mn5Ga", "space_group": "Immm", "property": "magnetocrystalline anisotropy and orbital moments", "method": {"name": "r²SCAN with spin–orbit coupling, in the projected form, by second variation, summed by tetrahedra, without the spins' canting", "program": "dft", "known_error": "On 20 ferromagnetic metals in our tests, given their measured structures and orders, it had the measured easy direction for 16 and the anisotropy constant within a factor of two for 10, but another order can reverse its sign. r²SCAN has no unique form for spins that can tilt. On 60 random magnets with small cells, in the DFT code but with smearing, older PAW data and coarser k-meshes, the spin–orbit part in its multicollinear form, which we trust less, differed from the projected form's by a median of 21%, and had the other sign for 6."}, "notes": ["The anisotropy is for 0 K, and includes the dipolar energy. We haven't tested the orbital moments against measurements.", "The remaining notes are on the crystal's structure and ground state.", "r²SCAN can give a metal moments that are too large, or that the real one lacks, and can choose the wrong order.", "r²SCAN's large moments on V made several metals' volumes over 5% too large in our tests."], "structure": {"cell": {"a": 4.239, "b": 6.026, "c": 12.755}, "sites": [["V", "4g", 0, 0.2403, 0], ["V", "8l", 0, 0.2536, 0.3315], ["Mn", "2b", 0, 0.5, 0.5], ["Mn", "4i", 0, 0, 0.1678], ["Mn", "4j", 0.5, 0, 0.3358], ["Ga", "2c", 0.5, 0.5, 0]], "relaxed_in": "r²SCAN", "starting_structure": "a calculated one from the Alexandria database"}, "values": {"anisotropy_constant_MJ_per_m3": 0.064, "anisotropy_energy_meV_per_magnetic_atom": 0.006, "easy_axis": "a", "hard_axis": "c", "direction_is_clear_of_the_k_point_error": true, "orbital_moments_μB": {"spins along a": {"V1": -0.031, "V2": -0.029, "Mn1": 0.009, "Mn2": 0.01, "Mn3": 0.01}, "spins along b": {"V1": -0.029, "V2": -0.028, "Mn1": 0.01, "Mn2": 0.01, "Mn3": 0.01}}}, "ground_state": {"method": "r²SCAN", "program": "dft", "energy_above_hull_meV_per_atom": 47, "magnetic_order": "ferrimagnetic"}, "notes_on_the_results": {"notes": ["In the calculated order, spins are opposed in all of the Mn1–V1 pairs at 2.57 Å and in all of the Mn2–V1 pairs at 2.58 Å. An element's sites are numbered as they come in the structure. The real crystal's pattern can be another.", "Spin–orbit coupling is added to the collinear state by second variation. In r²SCAN the spin moments within atomic spheres are V1 1.92, V2 2.01, Mn1 −2.70, Mn2 −2.83, Mn3 −2.83 μB. The magnetic atoms are taken to be those of V1, V2, Mn1, Mn2 and Mn3.", "The easiest direction is a. Spins along b cost 0.0060 meV per magnetic atom more, and along c, the hardest, 0.0069. The barrier between the first two is K = 0.064 MJ/m³, to within about 0.009 from the k-points and how they are summed.", "In meV per magnetic atom, the energy along b less that along a is made of +0.0045 from spin–orbit coupling in second variation with smearing, +0.0013 from removing the smearing and +0.0002 from the dipolar fields between the atoms (without a sample's shape). Half the change in each element's spin–orbit energy is V +0.0038, Mn +0.0005, Ga +0.0003. That splits what two elements cause together equally between them, and would add up to the first part if second order were exact.", "Orbital moments are means over a site's atoms, projected on orthogonalised (Löwdin) atomic orbitals, in second variation, and positive where parallel to the atom's spin.", "The dipolar part is summed over the spin density of the run without spin–orbit coupling. It leaves out each atom's field on itself, taking an atom to be all the points that lie nearest to it. With touching spheres as the atoms, it would be +0.0004 meV per magnetic atom, in place of +0.0002.", "In its projected form, r²SCAN sees the spin density only along the direction that is being tested, so a tilt of the spins away from that direction has no exchange field. Symmetry lets the spins cant when they lie along some of these directions. The projected form leaves out the energy of that canting, which can exceed the whole anisotropy, and reverse its sign.", "The finest k-mesh has 1,944 points. The directions' energies are summed on it by tetrahedra, which have no smearing but converge more slowly with the k-mesh. The density, the spin and orbital moments and the elements' shares have a Gaussian smearing of 0.1 eV. The PAW data and the cutoff, of 528 eV, are the defaults of the DFT code."]}, "run_times": {"this_property": ["r²SCAN single point (12 atoms, 243 k-points, spin-polarised): 20 s on 8 vCPUs (Intel Xeon).", "NumPy and SciPy, dipolar sum over the spin density: 4 s on 8 vCPUs (Intel Xeon).", "r²SCAN single point with force-theorem magnetic anisotropy, continued from the converged state (12 atoms, 243 k-points, 1,944-point k-mesh for the non-self-consistent bands, spin-polarised): 3.5 min on 8 vCPUs (Intel Xeon).", "Together these used 32 vCPU-minutes."]}}